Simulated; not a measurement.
{"formula": "Ba3Sr3As2P4", "space_group": "P-62m", "property": "barrier to an ion's migration", "of": {"ion": "Ba", "charge": 2, "mechanism": "vacancy", "path": "the easiest"}, "method": {"name": "r²SCAN+rVV10 in a supercell, on paths from nudged elastic bands in the learned potential PET-MAD", "program": "The DFT code, with UPET 0.3.1 and ASE 3.30 for the paths", "known_error": "For doubly charged ions in crystals without moments we have compared only four barriers with measurements, which plain r²SCAN missed by 0.1 to 0.3 eV, three of them too low."}, "notes": ["The barrier is the least energy, above the lowest form of one isolated vacancy, at which the hops that were found join into an endless path. The energy to make the vacancy, its binding to other defects, and zero-point motion are left out.", "The supercell has 72 atoms and repeats every 12.7 Å, with the crystal's lattice held. The vacancy is made by removing Ba²⁺, against a uniform background charge, so no polaron goes with it.", "The potential's own figures and the size corrections come from structures that the learned potential PET-MAD relaxed and DFT didn't. The potential was trained on r²SCAN, and has no notion of charge.", "Each energy has its own size correction, for the strain between the defect and its periodic copies, which the potential finds in a cell of 216 atoms. By a sum over point charges, the charge's interaction with its copies makes the barrier too high by about 0.5 eV divided by the static permittivity, which wasn't calculated.", "The search follows a limited number of forms and hops, and can miss a lower path.", "Fixed settings of the search for hops, unless a run says otherwise: BFGS relaxes the defect's forms to 0.015 eV/Å or for 150 steps, whichever comes first. Each hop is first relaxed halfway along, in up to 5 of the roomiest ways past the atoms in between. Only hops that may bear on a barrier, and a few more, get a band, by one of those ways. Another way gets one only if its middle lies below that band's top, so a lower way can be missed. A band starts with 5 to 9 images between its ends, and has springs of 1 eV/Å² and the improved tangent. FIRE moves it to 0.3 eV/Å or for 25 steps, and then, with its top image climbing and looser limits for the others, to 0.04 eV/Å or for 80 steps. A band that passes a resting place is split there. A top image that hasn't settled is then moved on its own, by BFGS. A hop is given up if its ends relax to other places, if over 0.12 eV/Å is left on its top image, or if an atom jumps over 2.2 Å between images. In a larger cell BFGS relaxes each form and saddle to 0.01 eV/Å or for 110 steps, with a saddle kept from moving along its unstable mode, or along its band if none is found. It counts as lost there if its fastest atom's distance to one of its 4 nearest neighbours changes by over 0.3 Å. Any band still running 120 minutes into the search is stopped, and so is any relaxation at 180 minutes.", "Fixed settings of the denser bands in PET-MAD: up to 12 hops that still have no saddle, and may decide the easiest path or the barrier that was asked for, get such bands from two starts, and keep the lower. Those have 7 to 35 images between their ends, whatever number the run has set, and springs of 5 eV/Å². FIRE moves them whole for up to 250 steps, and only then do their top images climb, by BFGS. They are given up 220 minutes into the search, and in this potential the search's other two limits on time are 180 minutes longer than usual.", "Fixed settings of DFT's correction of a hop: it takes up to 10 quasi-Newton steps, which start from the potential's force constants and move no atom over 0.2 Å. They end once the next is predicted to change the energy by under 0.02 eV, or 0.06 after the last that is allowed, and that change is added. A saddle whose first forces reach 0.15 eV/Å (rms) is also tested by a step off it, if any step is left."], "caution": "The crystal's structure or ground state is in some doubt; see the notes after the results.", "structure": {"cell": {"a": 8.29, "c": 6.335}, "sites": [["Ba", "3f", 0.368, 0, 0], ["Sr", "3g", 0.6878, 0, 0.5], ["As", "2e", 0, 0, 0.1983], ["P", "4h", "1/3", "2/3", 0.3199]], "relaxed_in": "r²SCAN+rVV10", "starting_structure": "a calculated one from the Open Quantum Materials Database"}, "values": {"barrier_eV": 1.14, "path_crosses_the_crystal": "in the ab plane", "hops_calculated_in_DFT": [{"between": "two Ba sites", "length_Å": 4.56, "direction": "in the ab plane", "saddle_above_the_lowest_form_eV": 1.14}], "neighbours_of_the_moving_ion": {"at_the_limiting_saddle": "2 P at 2.96 Å and 2 As at 3.29 Å", "nearest_other_atom_there": "Sr at 3.51 Å", "nearest_P_there_had_they_not_moved": "2.73 Å", "nearest_P_when_it_is_on_its_lattice_site": "4 at 3.32 Å"}, "size_correction_in_the_barrier_eV": -0.07, "by_the_learned_potential_alone": {"barrier_eV": 1.19, "energies_along_the_limiting_hop_without_size_correction_eV": [0.0, 0.22, 0.72, 1.11, 1.25, 1.18, 1.0, 0.86, 0.64, 0.25, 0.02], "limiting_hop_bows_by_Å": 0.7}}, "ground_state": {"method": "r²SCAN+rVV10", "program": "dft", "energy_above_hull_meV_per_atom": 11, "magnetic_order": "none"}, "notes_on_the_results": {"notes": ["On the potential's vacancy and saddle, r²SCAN+rVV10 found forces of 0.15 eV/Å (rms). Relaxing them in r²SCAN+rVV10 moved atoms by up to 0.09 Å. That took 1 step for the vacancy and 1 step for the saddle.", "Of 6 candidate hops, the potential has a finished band for 4. The search dropped 1 of the 6 beforehand, for lying over about 5 eV halfway or for sliding to another resting place. With no correction for the cell's size, it has the limiting hop's top at 1.25 eV. The lowest hops that this calculation left to the potential are one of 5.28 Å along ⟨1 −1 0⟩, with its top at 2.44 eV; one of 6.34 Å along c, at 3.12 eV; one of 8.25 Å, at 4.38 eV. Those with no finished band include one of 8.29 Å along a, whose roughly relaxed middle lies at 4.47 eV.", "Joining hops into one network in all three directions takes 3.14 eV, by a calculation that rests partly on structures which only the potential relaxed. The 3.14 eV is by Ba's own sites alone, and a path by way of Sr's is probably lower.", "In the supercell the potential has 1.25 eV for the saddle that limits its own easiest path, and on the same structures, with no atom moved, a second potential, PET-OMat, has 1.16 eV.", "The remaining notes are on the crystal's structure and ground state.", "At its size, the gap in r²SCAN+rVV10 is typically 20 to 40% too narrow, by our tests, and can be under half the real one."]}, "run_times": {"this_property": ["The learned potential PET-MAD, relaxations and nudged elastic bands for a vacancy's hops, then single points of the smaller cell in PET-OMat (71 atoms, at least 4 paths, minima and saddles relaxed again with 215 atoms): 5.5 min on 16 vCPUs (AMD EPYC).", "The learned potential PET-MAD, finite-difference Hessian to precondition DFT's steps, 2 runs (71 atoms): 53 to 60 s each on 4 vCPUs (AMD EPYC).", "r²SCAN+rVV10 single point, 5 runs (71 atoms, 2×2×2 k-mesh, charged cell): 17 to 36 s each on 16 vCPUs, summing to 2.3 min.", "Together these used 2.2 vCPU-hours."]}}